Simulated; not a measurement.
{"series": "Defects on O's site in SnO2, at a charge of 0, as scatterers of heat", "what_changes": "the guest", "about": "These values are gathered from the members' own records, and the series may have further members that aren't given here. A pair of members is compared in the methods that have both. The methods disagree on it if two put it in opposite orders, each by more than any stated margin, and it's otherwise too close to tell if one is within that margin. Signs are counted likewise. A percentage is null where the mean size is within the margin. Agreement between methods doesn't show that they're right.", "quantities": [{"quantity": "the thermal resistivity that 1e20 defects per cm³ add at 300 K, in m K/kW", "methods_and_checks": ["Each value is from VASP's force constants in that method, our T-matrix for one defect, and phono3py's Boltzmann equation, with our own sum over the three lowest branches. HSE06 and PBEsol take part of their force constants from r²SCAN, so the three aren't independent. Scattering by free carriers is left out, and for dopants that give them the measured added resistivity is typically four times r²SCAN's. For other impurities r²SCAN's is typically off by a factor of 1.6, either way. Both missed our pass mark of 1.5. Defects nearly always lower the conductivity, so the tally of signs says little here."], "members": [{"member": "a vacancy", "r²SCAN": 13.9, "HSE06": 13.8, "PBEsol": 18.5}, {"member": "N", "r²SCAN": 0.713, "HSE06": 0.63, "PBEsol": 1.16}, {"member": "S", "r²SCAN": 6.44, "HSE06": 6.19, "PBEsol": 7.49}, {"member": "Se", "note": "In r²SCAN the guest has moved 0.6 Å off the site of the O that it replaces, so it isn't a plain substitution.", "r²SCAN": 9.91, "HSE06": 9.56, "PBEsol": 12.0}], "agreement": {"all methods": {"on_each_member's_sign": {"agree": 4, "disagree": 0}, "on_each_pair's_order": {"agree": 6, "disagree": 0}}, "HSE06 against r²SCAN": {"on_each_member's_sign": {"agree": 4, "disagree": 0}, "on_each_pair's_order": {"agree": 6, "disagree": 0}, "mean_difference": -0.196, "mean_absolute_difference_as_percent_of_the_mean_size": 2.5, "mean_absolute_difference_in_changes_between_members_as_percent_of_their_mean_size": 2.2}, "PBEsol against r²SCAN": {"on_each_member's_sign": {"agree": 4, "disagree": 0}, "on_each_pair's_order": {"agree": 6, "disagree": 0}, "mean_difference": 2.05, "mean_absolute_difference_as_percent_of_the_mean_size": 26.4, "mean_absolute_difference_in_changes_between_members_as_percent_of_their_mean_size": 31.4}}}, {"quantity": "the fall in the conductivity, as a mean over directions, at 300 K with 1e20 defects per cm³, in per cent", "methods_and_checks": ["Each value is from VASP's force constants in that method, our T-matrix for one defect, and phono3py's Boltzmann equation, with our own sum over the three lowest branches. HSE06 and PBEsol take part of their force constants from r²SCAN, so the three aren't independent. Scattering by free carriers is left out, and for dopants that give them the measured added resistivity is typically four times r²SCAN's. For other impurities r²SCAN's is typically off by a factor of 1.6, either way. Both missed our pass mark of 1.5. Defects nearly always lower the conductivity, so the tally of signs says little here."], "members": [{"member": "a vacancy", "r²SCAN": 39.6, "HSE06": 39.9, "PBEsol": 41.7}, {"member": "N", "r²SCAN": 3.3, "HSE06": 2.9, "PBEsol": 4.3}, {"member": "S", "r²SCAN": 23.4, "HSE06": 22.9, "PBEsol": 22.4}, {"member": "Se", "note": "In r²SCAN the guest has moved 0.6 Å off the site of the O that it replaces, so it isn't a plain substitution.", "r²SCAN": 32.0, "HSE06": 31.4, "PBEsol": 31.6}], "agreement": {"margin": 1.0, "all methods": {"on_each_member's_sign": {"agree": 4, "disagree": 0}, "on_each_pair's_order": {"agree": 6, "disagree": 0}}, "HSE06 against r²SCAN": {"on_each_member's_sign": {"agree": 4, "disagree": 0}, "on_each_pair's_order": {"agree": 6, "disagree": 0}, "mean_difference": -0.3, "mean_absolute_difference_as_percent_of_the_mean_size": 1.8, "mean_absolute_difference_in_changes_between_members_as_percent_of_their_mean_size": 2.4}, "PBEsol against r²SCAN": {"on_each_member's_sign": {"agree": 4, "disagree": 0}, "on_each_pair's_order": {"agree": 6, "disagree": 0}, "mean_difference": 0.425, "mean_absolute_difference_as_percent_of_the_mean_size": 4.6, "mean_absolute_difference_in_changes_between_members_as_percent_of_their_mean_size": 9.1}}}, {"quantity": "the guest's mean stiffness against being moved alone, as a change in per cent from that of the atom that it replaces", "methods_and_checks": ["Each value is from VASP's force constants in that method, our T-matrix for one defect, and phono3py's Boltzmann equation, with our own sum over the three lowest branches. HSE06 and PBEsol take part of their force constants from r²SCAN, so the three aren't independent. Scattering by free carriers is left out, and for dopants that give them the measured added resistivity is typically four times r²SCAN's. For other impurities r²SCAN's is typically off by a factor of 1.6, either way. Both missed our pass mark of 1.5."], "members": [{"member": "N", "r²SCAN": 6.0, "HSE06": 6.0, "PBEsol": 6.0}, {"member": "S", "r²SCAN": 20.0, "HSE06": 20.0, "PBEsol": 17.0}, {"member": "Se", "note": "In r²SCAN the guest has moved 0.6 Å off the site of the O that it replaces, so it isn't a plain substitution.", "r²SCAN": 25.0, "HSE06": 26.0, "PBEsol": 23.0}], "agreement": {"margin": 2.0, "all methods": {"on_each_member's_sign": {"agree": 3, "disagree": 0}, "on_each_pair's_order": {"agree": 3, "disagree": 0}}, "HSE06 against r²SCAN": {"on_each_member's_sign": {"agree": 3, "disagree": 0}, "on_each_pair's_order": {"agree": 3, "disagree": 0}, "mean_difference": 0.333, "mean_absolute_difference_as_percent_of_the_mean_size": 2.0, "mean_absolute_difference_in_changes_between_members_as_percent_of_their_mean_size": 5.3}, "PBEsol against r²SCAN": {"on_each_member's_sign": {"agree": 3, "disagree": 0}, "on_each_pair's_order": {"agree": 3, "disagree": 0}, "mean_difference": -1.67, "mean_absolute_difference_as_percent_of_the_mean_size": 9.8, "mean_absolute_difference_in_changes_between_members_as_percent_of_their_mean_size": 15.8}}}]}